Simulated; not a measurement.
{"formula": "NaSn", "space_group": "I4_1/acd", "property": "orbital make-up of the electronic states", "method": {"name": "r²SCAN, with Löwdin's projections of the states", "program": "our DFT code", "known_error": "In our tests on 61 crystals, our DFT code and VASP agreed within 0.05 eV on a centre and 1 point on a share nine times in ten, but another choice of orbitals often changes a share by 10 to 60% of itself, and typically moves a centre by 0.1 eV, or by 0.3 for an early metal's d and 0.7 for a metal's p."}, "notes": ["Our DFT code projects the states on free atoms' orbitals, made orthogonal by Löwdin's method, and our own script averages over energy, so counts and shares are approximate.", "A shell's centre is the mean energy of the middle 80% of its filled states, over all its element's atoms, and its marks are the means around their 10% and 90% points. Its count includes its share of the bonds, so a formally empty shell has one too.", "Energies are from the valence-band top, and states are counted down to −17 eV. A shell may have gaps between its marks, so its centre is a mean and needn't be a level. Weight in a distant band can pull a mark far out, and the centre too.", "The shares of the highest filled and the lowest empty state are means over any states that are degenerate with them. Those within 0.3 eV can differ, since a flatter band nearby can outweigh that state.", "The rest of the states lies in shells that aren't named, such as most elements' outer s, or in no orbital, as between the atoms. At the lowest empty state it is so large that the named shells are a poor description. Most metals' empty p shells aren't projected on, so their neighbours' counts and shares take in part of that weight.", "These states are calculated without spin–orbit coupling, which would split Sn 5p.", "The remaining notes are on the crystal's structure and ground state.", "A real form can lie above another if it is made at high pressure or temperature. DFT can also misrank two forms, as r²SCAN puts rutile above anatase, and hcp Co above bcc."], "caution": "The crystal's structure or ground state is in some doubt; see the notes after the results.", "values": {"filled_shells": {"Sn 5s": {"electrons_per_atom": 1.6, "centre_eV": -6.54, "lower_mark_eV": -9.7, "upper_mark_eV": -2.5}, "Sn 5p": {"electrons_per_atom": 2.9, "centre_eV": -2.0, "lower_mark_eV": -6.1, "upper_mark_eV": -0.6}}, "shares_within_0.3_eV_of_the_valence_band_top_percent": {"Sn 5p": 86, "Sn 5s": 9, "the rest": 5}, "shares_within_0.3_eV_of_the_conduction_band_bottom_percent": {"Sn 5p": 60, "Sn 5s": 10, "the rest": 30}, "shares_of_the_highest_filled_state_percent": {"Sn 5p": 88, "Sn 5s": 8, "the rest": 4}, "shares_of_the_lowest_empty_state_percent": {"Sn 5p": 45, "Sn 5s": 15, "the rest": 40}}, "structure": {"origin_choice": 2, "cell": {"a": 10.44, "c": 17.43}, "sites": [["Na", "16e", 0.1252, 0, 0.25], ["Na", "16f", 0.128, 0.378, 0.125], ["Sn", "32g", 0.07, 0.1253, 0.4357]], "relaxed_in": "r²SCAN", "starting_structure": "a measured one from the Crystallography Open Database"}, "ground_state": {"method": "r²SCAN", "program": "our DFT code", "energy_above_hull_meV_per_atom": 8, "magnetic_order": "none"}, "notes_on_the_results": {"notes": ["The remaining notes are on the crystal's structure and ground state.", "The crystal lies 8 meV per atom above another structure of this formula, one from our own calculations in space group I4_1/a.", "At its size, the gap in r²SCAN is typically 20 to 40% too narrow, by our tests, and can be under half the real one."]}, "run_times": {"this_property": ["Our DFT code, r²SCAN single point with density of states (32 atoms, 4×4×4 k-mesh, 7×7×7 k-mesh for the density of states): 84 s on 16 vCPUs (AMD EPYC)."]}}